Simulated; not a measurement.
{"formula": "ZnSO4", "space_group": "Pnma", "property": "orbital make-up of the electronic states", "method": {"name": "r²SCAN, with Löwdin's projections of the states", "program": "our DFT code", "known_error": "In our tests on 61 crystals, our DFT code and VASP agreed within 0.05 eV on a centre and 1 point on a share nine times in ten, but another choice of orbitals often changes a share by 10 to 60% of itself, and typically moves a centre by 0.1 eV, or by 0.3 for an early metal's d and 0.7 for a metal's p."}, "notes": ["Our DFT code projects the states on free atoms' orbitals, made orthogonal by Löwdin's method, and our own script averages over energy, so counts and shares are approximate.", "A shell's centre is the mean energy of the middle 80% of its filled states, over all its element's atoms, and its marks are the means around their 10% and 90% points. Its count includes its share of the bonds, so a formally empty shell has one too.", "What a shell has below the lowest energy that is counted, as in the 2s bands of N, O and F, is left out, so its count can be short.", "In our tests against measurement (in arXiv:1505.05245 and arXiv:2007.11150), r²SCAN put the d states of Zn and Cd 1.6 to 3.2 eV too high.", "Energies are from the valence-band top, and states are counted down to −12 eV, or −17 for Zn 3d. A shell may have gaps between its marks, so its centre is a mean and needn't be a level. Weight in a distant band can pull a mark far out, and the centre too.", "The shares of the highest filled and the lowest empty state are means over any states that are degenerate with them. Those within 0.3 eV can differ, since a flatter band nearby can outweigh that state.", "The remaining notes are on the crystal's structure and ground state.", "The gap in r²SCAN is typically 20 to 30% too narrow, by our tests."], "caution": "Some of these results are doubtful; see the notes after them.", "values": {"filled_shells": {"Zn 3d": {"electrons_per_atom": 10.0, "centre_eV": -4.15, "lower_mark_eV": -5.4, "upper_mark_eV": -2.3}, "S 3p": {"electrons_per_atom": 1.2, "centre_eV": -6.45, "lower_mark_eV": -7.7, "upper_mark_eV": -3.3}, "O 2p": {"electrons_per_atom": 5.0, "centre_eV": -3.26, "lower_mark_eV": -7.6, "upper_mark_eV": -0.6}}, "shares_within_0.3_eV_of_the_valence_band_top_percent": {"O 2p": 86, "Zn 3d": 12, "the rest": 1}, "shares_within_0.3_eV_of_the_conduction_band_bottom_percent": {"O 2p": 5, "S 3p": 2, "the rest": 93}, "shares_of_the_highest_filled_state_percent": {"O 2p": 86, "Zn 3d": 13, "the rest": 1}, "shares_of_the_lowest_empty_state_percent": {"O 2p": 3, "S 3p": 2, "the rest": 95}}, "structure": {"cell": {"a": 8.615, "b": 6.677, "c": 4.763}, "sites": [["Zn", "4a", 0, 0, 0], ["S", "4c", 0.1785, 0.25, 0.4709], ["O", "4c", 0.1261, 0.25, 0.7676], ["O", "4c", 0.353, 0.25, 0.453], ["O", "8d", 0.125, 0.0663, 0.3332]], "relaxed_in": "r²SCAN", "starting_structure": "a measured one from the Crystallography Open Database"}, "ground_state": {"method": "r²SCAN", "program": "our DFT code", "energy_above_hull_meV_per_atom": 0, "magnetic_order": "none"}, "notes_on_the_results": {"notes": ["The rest of the states lies in shells that aren't named, such as most elements' outer s, or in no orbital, as between the atoms. At the conduction-band bottom it is so large that the named shells are a poor description. Most metals' empty p shells aren't projected on, so their neighbours' counts and shares take in part of that weight."]}, "run_times": {"this_property": ["Our DFT code, r²SCAN single point with density of states (24 atoms, 72 k-points, 756-point k-mesh for the density of states): 21 s on 16 vCPUs (AMD EPYC)."]}}